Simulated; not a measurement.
{"formula": "MgMnZrS4", "space_group": "Imma", "property": "refractive index and optical absorption", "method": {"name": "r²SCAN by independent particles, moved to HSE06's gap, without excitons, local fields, phonons or spin–orbit coupling", "program": "dft", "known_error": "We have no test on magnets, and in our tests on 54 other crystals with direct gaps over 1.2 eV, it missed the refractive index measured below the gap by 3% on average."}, "notes": ["HSE06 can hold up moments and open a false gap in a compound that is really a metal, as many with one d electron or a mixed valence are.", "The onsets share the error of HSE06's gap. In our tests on eight chalcogenides of divalent manganese, HSE06 missed the measured gap by 0.3 eV on average, and was about 1 eV too narrow in the one oxide.", "The remaining notes are on the crystal's structure and ground state.", "r²SCAN can choose the wrong magnetic order, or give one to a crystal that really has none."], "caution": "Some of these results are doubtful; see the notes after them.", "values": {"refractive_index_at_long_wavelengths": 2.56, "electronic_permittivity": 6.57, "refractive_index_at_589_nm": 3.03, "refractive_index_at_589_nm_by_polarisation": {"along a": 2.82, "along b": 2.96, "along c": 3.28}, "birefringence_at_long_wavelengths": 0.135, "birefringence_at_589_nm": 0.461, "abbe_number": null, "onset_of_direct_absorption_at_1_per_μm_eV": 2.09, "onset_above_band_gap_eV": 1.06, "onset_of_direct_absorption_at_10_per_μm_eV": 2.32, "direct_absorption_at_589_nm_per_μm": 1.2, "efficiency_of_an_ideal_solar_cell_0.5_μm_thick_by_direct_absorption_percent": 10.9}, "structure": {"cell": {"a": 7.448, "b": 7.539, "c": 10.75}, "sites": [["Mg", "4e", 0, 0.25, 0.6403], ["Mn", "4c", 0.25, 0.25, 0.25], ["Zr", "4a", 0, 0, 0], ["S", "8h", 0, 0.0202, 0.2374], ["S", "8i", 0.2377, 0.25, 0.0019]], "relaxed_in": "r²SCAN", "starting_structure": "a calculated one from the Alexandria database"}, "ground_state": {"method": "r²SCAN", "program": "dft", "energy_above_hull_meV_per_atom": 45, "magnetic_order": "antiferromagnetic"}, "notes_on_the_results": {"notes": ["Every transition is moved up by 0.75 eV, which makes the least direct gap 1.03 eV, as in HSE06. That is also its band gap.", "The transition across r²SCAN's least direct gap is forbidden or nearly so: its Kane energy 2|p|²/m is under 0.01 eV. The first transition at that point whose mean Kane energy is 1 eV or more lies 1.93 eV higher.", "Direct absorption that is under 1 per μm, but can still matter in a thick piece, begins at the least direct gap of 1.03 eV.", "Some polarisation reaches 1 per μm at 2.07 eV, and at 2.25 eV all of them do, a spread of 0.18 eV. By axis, it is first reached at 2.08 eV along a, 2.25 eV along b and 2.07 eV along c.", "Up to 8 eV, the mean ε₂, smoothed by 0.1 eV, has peaks of 3.9 at 2.8 eV, 6.0 at 4.0 eV and 8.2 at 6.5 eV.", "Light of 589 nm lies above the direct gap, so the index there is the real part of a complex one, which we haven't tested and which can change fast with the wavelength. The mean index doesn't rise from 656 nm to 486, where it is 2.86 and 2.83, so it has no Abbe number.", "Sunlight (AM1.5G) offers 46.5 mA/cm² above the band gap of 1.03 eV, of which a film 500 nm thick on a mirror, with no reflection at its front, absorbs 16.7. With only the radiative loss of a perfect absorber with that gap, a film's efficiency would be 10.9%. That is as uncertain as the absorption near the edge.", "The shift exceeds the gap that it corrects, so the strength of the absorption near the edge is uncertain. Where that absorption is strong, the index is uncertain too, even at long wavelengths. In a magnet one shift for all transitions is crude, and those within an ion's own shell, which colour many such crystals, are missing.", "The remaining notes are on the crystal's structure and ground state.", "Calculated moments can open a gap as narrow as this crystal's in one that is really a metal, as r²SCAN's do in TaSe₂, though a real gap may also be wider."]}, "run_times": {"this_property": ["HSE06 single point with band energies (28 atoms, 18 k-points, bands at 4 k-points, spin-polarised): 52 s on 32 vCPUs (AMD EPYC).", "r²SCAN single point with independent-particle optics (28 atoms, 150 k-points, 75-point k-mesh for the optics, 276 bands, k·p interpolation between the k-points, spin-polarised): 2.5 min on 16 vCPUs (AMD EPYC).", "r²SCAN single point with independent-particle optics (28 atoms, 150 k-points, 1 k-point for the optics, 74 empty bands, spin-polarised): 53 s on 16 vCPUs (AMD EPYC).", "Together these used 82 vCPU-minutes."]}}